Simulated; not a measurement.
{"formula": "BaRuZn3", "space_group": "Imma", "property": "optical response and colour of a metal", "method": {"name": "r²SCAN", "program": "dft", "known_error": "In our tests on 21 metals, its reflectance near 633 nm missed the measured one by 4 percentage points in the median, but by 19 to 28 in copper, TiN and AuAl₂, and in an earlier test by 38 in VN."}, "notes": ["The spectrum is that of independent particles, without local fields or spin–orbit coupling. The free electrons' damping isn't calculated, but taken as 0.1 eV. The transitions between bands are smeared by 0.1 eV, and their lifetimes, which would smooth peaks and dips, are left out.", "A reflectance is a flat surface's at normal incidence, and the colour is that of its mirror reflection in daylight. They and ε are means over polarisations. The film is free-standing and has that mean ε, and the sunlight is AM1.5G. The sphere is far smaller than the wavelength, and a value for a range is a mean over photon energy.", "The lowest plasmon is taken as the first energy at which ε₁ rises through zero with an ε₂ under 2, or under 5 if that zero is sharp. The strongest peak of energy loss can lie far higher. Over 8 eV ε₁ often grazes zero, so the plasmon can be many eV wide, and another zero could have counted. Its energy hasn't been tested against measurement."], "structure": {"cell": {"a": 6.67, "b": 9.507, "c": 7.004}, "sites": [["Ba", "4e", 0, 0.25, 0.4089], ["Ru", "4a", 0, 0, 0], ["Zn", "4e", 0, 0.25, 0.9135], ["Zn", "8g", 0.25, 0.5482, 0.25]], "relaxed_in": "r²SCAN", "starting_structure": "a guess, made by putting other elements into another crystal's structure, and relaxing or resizing it with learned potentials"}, "values": {"unscreened_plasma_energy_of_free_electrons_eV": 2.98, "least_unscreened_plasma_energy_over_polarisations_eV": 2.67, "polarisation_of_plasmon_and_onset": "along b", "lowest_plasmon_eV": 11.59, "interband_onset_eV": null, "reflectance_percent": {"450 nm": 34, "550 nm": 40, "633 nm": 52, "650 nm": 52}, "permittivity_at_633_nm": {"ε1": -3.6, "ε2": 12}, "interband_ε2": {"0.5 eV": 26, "0.75 eV": 26, "1 eV": 25, "1.25 eV": 21, "1.5 eV": 19, "2 eV": 11, "3 eV": 7.9, "5 eV": 6.0}, "plasmonic_quality_−ε1/ε2_at_633_nm": 0.31, "colour_CIELAB": {"L*": 71, "a*": 6, "b*": 10, "C*": 12}, "sunlight_absorbed_by_an_opaque_piece_percent": 50, "daylight_through_a_10_nm_film_percent": 45, "width_of_hyperbolic_range_eV": 0.0, "absorption_of_a_small_sphere_in_water_um2_per_um3": {"400 to 700 nm": 24, "700 to 1350 nm": 7.3}, "mean_interband_ε2_from_800_to_2500_nm": 24}, "ground_state": {"method": "r²SCAN", "program": "dft", "energy_above_hull_meV_per_atom": 5, "magnetic_order": "none"}, "notes_on_the_results": {"notes": ["The free electrons' plasma energy is 2.98 eV (3.0 along a, 3.3 along b and 2.7 along c). The plasmon is given for light polarised along b, where the crystal conducts best. That polarisation's ε₁ first rises through zero at 0.73 eV, but with an ε₂ of 18 that is too damped to count as a plasmon. The lowest zero that is sharp, or has little loss, is the plasmon at 11.59 eV.", "For light polarised along b, the ε₂ of the transitions between bands is already over 1 at 0.3 eV, the lowest energy that is looked at, so no onset is given. A clear window, in which it stays under 1 just above the plasmon, is looked for only where the plasmon lies under 5 eV.", "At 633 nm, by axis, ε is −1.1 + 9.6i along a, −5.8 + 15i along b and −4.0 + 11i along c. Depending on the polarisation, it reflects 44% along a, 58% along b and 53% along c, a contrast of 14 points.", "The absorption of a small sphere of it in water has no strong, clear peak between 0.5 and 5 eV, but rises to 66 μm² per μm³ by 5 eV. The sphere's plasmon needs ε₁ near −3.5 and a small ε₂.", "From 3.65 eV to 4.44 eV, ε₁ is negative for one polarisation and positive for another, and that is the widest of several such stretches. But to count as hyperbolic it has to be larger in size than ε₂ in both, and no such range is 0.05 eV wide. Within that stretch it comes nearest at 4.16 eV, where ε is 1.7 + 9.5i along a, 0.99 + 9.7i along b and −1.0 + 7.2i along c."]}, "run_times": {"this_property": ["r²SCAN single point with independent-particle optics (10 atoms, 288 k-points, 144-point k-mesh for the optics, 146 bands, k·p interpolation between the k-points): 91 s on 4 vCPUs (AMD EPYC)."]}}